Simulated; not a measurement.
{"formula": "Na3Sr2SbO6", "space_group": "C2/m", "property": "band gap", "method": {"name": "HSE06, without phonons or spin–orbit coupling, but for the values that name the coupling", "program": "dft", "known_error": "In our tests on crystals other than halides to which it gave 4 to 6 eV, HSE06 missed 14 measured band gaps by 0.4 eV on average, nearly always too narrow, and 28 edges of absorption by as much, either way."}, "notes": ["The change that spin–orbit coupling makes to the gap is from HSE06 made self-consistent with it.", "Coordinates of k are in the reciprocal axes of the conventional cell."], "values": {"band_gap_eV": 4.02, "gap_type": "indirect, but nearly direct", "valence_top_at": "zone-boundary point k = (0, 1, 0.5)", "conduction_bottom_at": "Γ", "least_direct_gap_eV": 4.03, "least_direct_gap_at": "Γ", "band_gap_with_spin_orbit_eV": 4.02, "least_direct_gap_with_spin_orbit_eV": 4.04}, "structure": {"cell": {"a": 5.994, "b": 10.556, "c": 5.835, "beta": 109.57}, "sites": [["Na", "2a", 0, 0, 0], ["Na", "4g", 0, 0.3565, 0], ["Sr", "4h", 0, 0.1686, 0.5], ["Sb", "2d", 0, 0.5, 0.5], ["O", "4i", 0.2857, 0, 0.7045], ["O", "8j", 0.2063, 0.3633, 0.7168]], "relaxed_in": "r²SCAN", "starting_structure": "a calculated one, made by putting other elements into a structure from the Materials Project or the Crystallography Open Database and relaxing it with the learned potential PET-OMat"}, "ground_state": {"method": "r²SCAN", "program": "dft", "energy_above_hull_meV_per_atom": 15, "band_gap_eV": 3.01, "band_gap_with_spin_orbit_eV": 3.01, "magnetic_order": "none"}, "run_times": {"this_property": ["HSE06 single point with band energies, 2 runs (12 atoms): 15 s (3×3×3 k-mesh, bands at 1 k-point) and 20 s (36 k-points, bands at 3 k-points) on 16 vCPUs (Intel Xeon).", "HSE06+SOC single point with band energies (12 atoms, 3×3×3 k-mesh, bands at 1 k-point): 80 s on 16 vCPUs (Intel Xeon 6975P-C).", "Together these used 31 vCPU-minutes."]}}